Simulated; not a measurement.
{"formula": "Rb3W2Cl9", "space_group": "P6_3/mmc", "property": "infrared spectrum", "method": {"name": "r²SCAN+U+rVV10 (U = 3 eV on W), from the harmonic vibrations at Γ and the Born charges, with those charges from Berry phases, and with the electronic permittivity in HSE06", "program": "dft", "known_error": "In our tests of r²SCAN on 200 measured infrared and Raman lines of 41 crystals, half of the frequencies were within 1.6% and nine in ten within 7%, soft ones worst, but no intensity was compared with a measurement; none of those tests was on a magnet."}, "notes": ["By symmetry, the optical modes are 5A1g + 6E1g + 8E2g, seen in Raman spectra alone; 5A2u + 7E1u, seen in infrared spectra alone; and A1u + 2A2g + 6B1g + 2B1u + B2g + 5B2u + 6E2u, seen in neither.", "Only a few kinds of bond are examined in naming a mode's motion, so it may also stretch others.", "The magnetic order has less symmetry than the atoms, and the modes are averaged over its domains, so any splitting that it causes is left out.", "The lines are at their harmonic, transverse frequencies. Stability away from Γ wasn't calculated. Intensities are areas, averaged over directions and for a mole of the formula as it's written. A relative one has the largest as 100, and is null where symmetry forbids the line. Brackets give the direction of the field that is absorbed. Only the main shares of the kinetic energy are given.", "The values leave out spin–orbit coupling.", "The remaining notes are on the crystal's structure and ground state.", "The magnetic orders were compared without spin–orbit coupling, which is strong on W, and can change which is lowest.", "r²SCAN+U+rVV10 can choose the wrong magnetic order, or give one to a crystal that really has none."], "caution": "Some of these results are doubtful; see the notes after them.", "structure": {"cell": {"a": 7.056, "c": 17.546}, "sites": [["Rb", "2b", 0, 0, 0.25], ["Rb", "4f", "1/3", "2/3", 0.0697], ["W", "4f", "1/3", "2/3", 0.6651], ["Cl", "6h", 0.4993, 0.9986, 0.25], ["Cl", "12k", 0.1698, 0.3396, 0.5888]], "relaxed_in": "r²SCAN+U+rVV10 (U = 3 eV on W)", "starting_structure": "a calculated one from the Materials Cloud three-dimensional crystals database, as copied in the data set Massive Atomic Diversity"}, "values": {"infrared_active_lines": 12, "strongest_line_cm-1": 309, "its_intensity_km_per_mol": 363, "total_intensity_km_per_mol": 1108, "highest_polar_longitudinal_frequency_cm-1": 329, "lines": [{"frequency_cm-1": 23, "symmetry": "E2u", "relative_intensity": null, "raman_active": false, "kinetic_energy": "Cl 42%, Rb 40%, W 17%", "motion": "turns W₂Cl₉ groups"}, {"frequency_cm-1": 25, "symmetry": "E2g", "relative_intensity": null, "raman_active": true, "kinetic_energy": "W 47%, Cl 35%, Rb 18%", "motion": "shifts W₂Cl₉ groups"}, {"frequency_cm-1": 36, "symmetry": "A2g", "relative_intensity": null, "raman_active": false, "kinetic_energy": "Cl 100%", "motion": "turns W₂Cl₉ groups"}, {"frequency_cm-1": 39, "symmetry": "E1g", "relative_intensity": null, "raman_active": true, "kinetic_energy": "Cl 64%, W 31%", "motion": "turns W₂Cl₉ groups"}, {"frequency_cm-1": 41, "symmetry": "B1g", "relative_intensity": null, "raman_active": false, "kinetic_energy": "W 39%, Rb 33%, Cl 29%", "motion": "shifts W₂Cl₉ groups"}, {"frequency_cm-1": 49, "symmetry": "B1u", "relative_intensity": null, "raman_active": false, "kinetic_energy": "Cl 100%", "motion": "turns W₂Cl₉ groups"}, {"frequency_cm-1": 52, "symmetry": "E1u (⊥ c)", "relative_intensity": 10, "raman_active": false, "kinetic_energy": "Rb 79%"}, {"frequency_cm-1": 56, "symmetry": "B2u", "relative_intensity": null, "raman_active": false, "kinetic_energy": "Rb 59%, Cl 21%, W 20%"}, {"frequency_cm-1": 57, "symmetry": "E1g", "relative_intensity": null, "raman_active": true, "kinetic_energy": "Rb 94%"}, {"frequency_cm-1": 57, "symmetry": "E2g", "relative_intensity": null, "raman_active": true, "kinetic_energy": "Rb 96%"}, {"frequency_cm-1": 57, "symmetry": "A2u (∥ c)", "relative_intensity": 4, "raman_active": false, "kinetic_energy": "Rb 85%"}, {"frequency_cm-1": 61, "symmetry": "B1g", "relative_intensity": null, "raman_active": false, "kinetic_energy": "Rb 74%, W 21%"}, {"frequency_cm-1": 63, "symmetry": "E2u", "relative_intensity": null, "raman_active": false, "kinetic_energy": "Rb 58%, Cl 22%, W 20%"}, {"frequency_cm-1": 64, "symmetry": "A1g", "relative_intensity": null, "raman_active": true, "kinetic_energy": "Rb 94%"}, {"frequency_cm-1": 66, "symmetry": "E2g", "relative_intensity": null, "raman_active": true, "kinetic_energy": "Rb 78%"}, {"frequency_cm-1": 67, "symmetry": "B1g", "relative_intensity": null, "raman_active": false, "kinetic_energy": "Rb 91%"}, {"frequency_cm-1": 67, "symmetry": "E1u (⊥ c)", "relative_intensity": 23, "raman_active": false, "kinetic_energy": "Rb 82%"}, {"frequency_cm-1": 70, "symmetry": "A2u (∥ c)", "relative_intensity": 13, "raman_active": false, "kinetic_energy": "Rb 86%"}, {"frequency_cm-1": 80, "symmetry": "B2g", "relative_intensity": null, "raman_active": false, "kinetic_energy": "Cl 100%", "motion": "bends W₂Cl₉ groups"}, {"frequency_cm-1": 82, "symmetry": "E2g", "relative_intensity": null, "raman_active": true, "kinetic_energy": "Cl 92%", "motion": "bends W₂Cl₉ groups"}, {"frequency_cm-1": 87, "symmetry": "A1g", "relative_intensity": null, "raman_active": true, "kinetic_energy": "W 64%, Cl 30%", "motion": "bends W₂Cl₉ groups"}, {"frequency_cm-1": 89, "symmetry": "A1u", "relative_intensity": null, "raman_active": false, "kinetic_energy": "Cl 100%", "motion": "bends W₂Cl₉ groups"}, {"frequency_cm-1": 92, "symmetry": "B2u", "relative_intensity": null, "raman_active": false, "kinetic_energy": "W 48%, Rb 37%", "motion": "bends W₂Cl₉ groups"}, {"frequency_cm-1": 92, "symmetry": "E1u (⊥ c)", "relative_intensity": 6, "raman_active": false, "kinetic_energy": "Cl 91%", "motion": "bends W₂Cl₉ groups"}, {"frequency_cm-1": 120, "symmetry": "E1g", "relative_intensity": null, "raman_active": true, "kinetic_energy": "Cl 64%, W 35%", "motion": "bends W₂Cl₉ groups"}, {"frequency_cm-1": 124, "symmetry": "E2u", "relative_intensity": null, "raman_active": false, "kinetic_energy": "Cl 79%, W 20%", "motion": "bends W₂Cl₉ groups"}, {"frequency_cm-1": 129, "symmetry": "A2g", "relative_intensity": null, "raman_active": false, "kinetic_energy": "Cl 100%", "motion": "bends W₂Cl₉ groups"}, {"frequency_cm-1": 131, "symmetry": "B1u", "relative_intensity": null, "raman_active": false, "kinetic_energy": "Cl 100%", "motion": "bends W₂Cl₉ groups"}, {"frequency_cm-1": 139, "symmetry": "E1u (⊥ c)", "relative_intensity": 9, "raman_active": false, "kinetic_energy": "Cl 93%", "motion": "bends W₂Cl₉ groups"}, {"frequency_cm-1": 142, "symmetry": "E2u", "relative_intensity": null, "raman_active": false, "kinetic_energy": "Cl 78%, W 21%", "motion": "bends W₂Cl₉ groups"}, {"frequency_cm-1": 144, "symmetry": "E2g", "relative_intensity": null, "raman_active": true, "kinetic_energy": "Cl 91%", "motion": "bends W₂Cl₉ groups"}, {"frequency_cm-1": 146, "symmetry": "E1g", "relative_intensity": null, "raman_active": true, "kinetic_energy": "Cl 88%", "motion": "bends W₂Cl₉ groups"}, {"frequency_cm-1": 151, "symmetry": "E2g", "relative_intensity": null, "raman_active": true, "kinetic_energy": "Cl 93%", "motion": "bends W₂Cl₉ groups"}, {"frequency_cm-1": 152, "symmetry": "E1u (⊥ c)", "relative_intensity": 9, "raman_active": false, "kinetic_energy": "Cl 90%", "motion": "bends W₂Cl₉ groups"}, {"frequency_cm-1": 153, "symmetry": "A2u (∥ c)", "relative_intensity": 24, "raman_active": false, "kinetic_energy": "Cl 84%", "motion": "bends W₂Cl₉ groups"}, {"frequency_cm-1": 162, "symmetry": "B1g", "relative_intensity": null, "raman_active": false, "kinetic_energy": "Cl 91%", "motion": "bends W₂Cl₉ groups"}, {"frequency_cm-1": 162, "symmetry": "A1g", "relative_intensity": null, "raman_active": true, "kinetic_energy": "Cl 88%", "motion": "bends W₂Cl₉ groups"}, {"frequency_cm-1": 164, "symmetry": "B2u", "relative_intensity": null, "raman_active": false, "kinetic_energy": "Cl 86%", "motion": "bends W₂Cl₉ groups"}, {"frequency_cm-1": 206, "symmetry": "E1g", "relative_intensity": null, "raman_active": true, "kinetic_energy": "Cl 93%", "motion": "stretches W–Cl antisymmetrically"}, {"frequency_cm-1": 206, "symmetry": "E2u", "relative_intensity": null, "raman_active": false, "kinetic_energy": "Cl 94%", "motion": "stretches W–Cl antisymmetrically"}, {"frequency_cm-1": 227, "symmetry": "A2u (∥ c)", "relative_intensity": 30, "raman_active": false, "kinetic_energy": "Cl 81%, W 19%", "motion": "stretches W–Cl"}, {"frequency_cm-1": 237, "symmetry": "B1g", "relative_intensity": null, "raman_active": false, "kinetic_energy": "Cl 83%, W 17%", "motion": "stretches W–Cl"}, {"frequency_cm-1": 266, "symmetry": "E2g", "relative_intensity": null, "raman_active": true, "kinetic_energy": "Cl 92%", "motion": "stretches W–Cl"}, {"frequency_cm-1": 266, "symmetry": "E1u (⊥ c)", "relative_intensity": 32, "raman_active": false, "kinetic_energy": "Cl 91%", "motion": "stretches W–Cl"}, {"frequency_cm-1": 287, "symmetry": "A1g", "relative_intensity": null, "raman_active": true, "kinetic_energy": "Cl 91%", "motion": "stretches W–Cl symmetrically"}, {"frequency_cm-1": 287, "symmetry": "B2u", "relative_intensity": null, "raman_active": false, "kinetic_energy": "Cl 90%", "motion": "stretches W–Cl symmetrically"}, {"frequency_cm-1": 300, "symmetry": "E1g", "relative_intensity": null, "raman_active": true, "kinetic_energy": "Cl 85%", "motion": "stretches W–Cl antisymmetrically"}, {"frequency_cm-1": 303, "symmetry": "E2g", "relative_intensity": null, "raman_active": true, "kinetic_energy": "Cl 81%, W 19%", "motion": "stretches W–Cl antisymmetrically"}, {"frequency_cm-1": 306, "symmetry": "E2u", "relative_intensity": null, "raman_active": false, "kinetic_energy": "Cl 85%", "motion": "stretches W–Cl antisymmetrically"}, {"frequency_cm-1": 309, "symmetry": "E1u (⊥ c)", "relative_intensity": 100, "raman_active": false, "kinetic_energy": "Cl 82%, W 18%", "motion": "stretches W–Cl antisymmetrically"}, {"frequency_cm-1": 318, "symmetry": "A2u (∥ c)", "relative_intensity": 45, "raman_active": false, "kinetic_energy": "Cl 91%", "motion": "stretches W–Cl symmetrically"}, {"frequency_cm-1": 333, "symmetry": "B2u", "relative_intensity": null, "raman_active": false, "kinetic_energy": "Cl 89%", "motion": "stretches W–Cl symmetrically"}, {"frequency_cm-1": 334, "symmetry": "B1g", "relative_intensity": null, "raman_active": false, "kinetic_energy": "Cl 89%", "motion": "stretches W–Cl symmetrically"}, {"frequency_cm-1": 337, "symmetry": "A1g", "relative_intensity": null, "raman_active": true, "kinetic_energy": "Cl 89%", "motion": "stretches W–Cl symmetrically"}]}, "ground_state": {"method": "r²SCAN+U+rVV10", "program": "dft", "energy_above_hull_meV_per_atom": 0, "magnetic_order": "antiferromagnetic"}, "notes_on_the_results": {"notes": ["Those differ slightly, which adds to the error of any difference between the runs, and can by itself fail a check.", "The field's k-mesh was a little too coarse. So HSE06's response is corrected by half of the change that PBEsol+U shows from that mesh to a converged one, since HSE06's electronic permittivity changed by about that share in our tests. Uncorrected, the mean electronic permittivity is 3.10. In our tests HSE06's electronic permittivity was 5% below the measured one in MnO, and 7 to 25% below PBEsol+U's in four oxides.", "The Born charges, as means over directions and each element's atoms, are 1.28 for Rb, 2.26 for W and −0.93 for Cl. A line's dipole needn't follow from the mean Born charges, since their principal values run from −1.57 to −0.39 for Cl.", "The remaining notes are on the crystal's structure and ground state.", "The crystal's relaxation began in space group P6_3/m with 28 atoms in the primitive cell, and ended within 0.03 Å of the higher symmetry of space group P6_3/mmc.", "The lowest calculated mixture of competing phases rests on the fitted energy of W, with which that metal's compounds are usually off by 0.1 eV for each of its atoms, and seldom by over 0.3. Alloys and other metal-rich compounds of W are left out in r²SCAN+U+rVV10, and one of them might lower the mixture.", "A U works against bonds between atoms of Mo or W, and favours moments in their place. In this crystal, atoms of Mo or W have moments, and their polyhedra share edges or faces. Not all such neighbours really bond. But if these do, their moments, their couplings and the gap may be false, and a form with shorter bonds may be more stable.", "The ground state's band edges weren't searched for again with spin–orbit coupling, so its gap with that may be too wide.", "The gap in r²SCAN+U+rVV10 may be too narrow, but a U on Mo or W can also open a gap in a crystal that is really a metal."]}, "run_times": {"this_property": ["r²SCAN+U+rVV10 finite-difference Γ-point phonons with their ground state (56 atoms, 8 k-points, spin-polarised): 34 min on 16 vCPUs (Intel Xeon).", "r²SCAN+U+rVV10 single point with Berry-phase polarisation, 47 runs (56 atoms, 16 k-points, spin-polarised): 27 s to 3.0 min each on 16 vCPUs, summing to 61 min.", "HSE06 single point (56 atoms, 2 k-points, spin-polarised): 34 s on 16 vCPUs (AMD EPYC).", "HSE06 DFPT permittivity and Born charges with their ground state (56 atoms, 2 k-points, spin-polarised): 46 min on 32 vCPUs (AMD EPYC).", "PBEsol+U single point, 2 runs (56 atoms, spin-polarised): 19 s (8 k-points) and 29 s (36 k-points) on 16 vCPUs (AMD EPYC).", "PBEsol+U single point with band energies, 2 runs (56 atoms, 36 k-points, spin-polarised): 58 s (bands at 37 k-points) and 2.1 min (bands at 34 k-points) on 16 vCPUs.", "PBEsol+U DFPT permittivity and Born charges with their ground state (56 atoms, 2 k-points, spin-polarised): 3.4 min on 16 vCPUs (AMD EPYC).", "PBEsol+U DFPT permittivity and Born charges with their ground state (56 atoms, 8 k-points, further k-points of its own for the field's response, spin-polarised): 3.4 min on 16 vCPUs (Intel Xeon).", "Together these used 53 vCPU-hours."]}}